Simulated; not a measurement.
{"formula": "Ba5Nb2O9(O2)", "space_group": "C2/c", "property": "surface energy and band edges", "of": {"face": "(1 1 -1)", "termination": "O, with Ba3O4 at 0.26 Å beneath it as cut"}, "method": {"name": "r²SCAN on a slab, with HSE06 for the band edges that are marked so", "program": "dft", "known_error": "In our tests on ten faces, ionisation energies were on average 0.4 eV off in HSE06 and 0.8 in r²SCAN, and up to 1.1 and 1.7 too low (MgO), and seven faces' affinities 0.3 and 0.4 eV off on average, and up to 0.9 and 1.2; the surface energy is untested."}, "notes": ["The band edges given are the crystal's own.", "Broken O–O bonds may be left dangling, and a face that rebonds can have a far lower energy and other band edges.", "The surface stress is rough: in our test on one face of a metal, it went from 0.8 to 1.9 N/m with the mesh and the thickness.", "The cut breaks 27.9 Ba–O (2.58 to 3.35 Å) and 0.9 O–O (1.49 Å) bonds per nm², for the two new faces together.", "The slab is bare and stoichiometric. A learned potential (PET-OMat) chose its cut and starting positions, from which r²SCAN relaxed it, with its middle held. A reconstruction may have been missed.", "The remaining notes are on the crystal's structure and ground state.", "In a wide-gap oxide of Ti, V, Nb, Ta, Mo or W, the gap in r²SCAN is typically 0 to 15% below the measured edge of absorption, by our tests."], "caution": "Some of these results are doubtful; see the notes after them.", "structure": {"cell": {"a": 6.077, "b": 10.46, "c": 18.371, "beta": 91.43}, "sites": [["Ba", "4e", 0, 0.163, 0.25], ["Ba", "8f", 0.0027, 0.4992, 0.3608], ["Ba", "8f", 0.0112, 0.1641, 0.4774], ["Nb", "8f", 0.0063, 0.1672, 0.6699], ["O", "4e", 0, 0.6853, 0.25], ["O", "8f", 0.027, 0.0064, 0.6235], ["O", "8f", 0.1056, 0.4635, 0.5009], ["O", "8f", 0.208, 0.2436, 0.8928], ["O", "8f", 0.2201, 0.0964, 0.7572], ["O", "8f", 0.2413, 0.2563, 0.3722]], "relaxed_in": "r²SCAN", "starting_structure": "a calculated one from the Alexandria database", "slab": {"atoms": 144, "thickness_A": 20.3, "surface_cell": {"a": 6.05, "b": 19.21, "gamma": 81.5}}}, "values": {"surface_energy_J_per_m2": 0.84, "ionisation_energy_eV": 3.53, "electron_affinity_eV": 0.37, "ionisation_energy_hse06_eV": 4.3, "electron_affinity_hse06_eV": 0.07, "work_function_eV": 3.77, "gap_at_face_eV": 0.0, "tensile_surface_stress_averaged_over_directions_N_per_m": 0.7, "outer_atoms_move_out_from_slab_middle_A": {"O": -0.6}}, "ground_state": {"method": "r²SCAN", "program": "dft", "energy_above_hull_meV_per_atom": 0, "magnetic_order": "none"}, "notes_on_the_results": {"notes": ["The face has states of its own at the Fermi level. Moments or a larger reconstruction could open a gap and lower the energy.", "In the slab's middle the Fermi level lies 0.2 eV under the crystal's gap. In a thick crystal, charge would pass between the face and the inside and bend the bands, so the ionisation energy and the affinity may be too low by about as much.", "HSE06 was run on a mesh that is coarse for a slab with no gap, so its band edges are less sure."]}, "run_times": {"this_property": ["The learned potential PET-OMat, first guess at the structure, which DFT may not use (36 atoms): 10 s on 4 vCPUs (AMD EPYC).", "The learned potential PET-OMat, screening and relaxations of candidate slabs, 4 runs: from 2.1 min (at most 128 atoms, 1 face) to 19 min (at most 128 atoms, 12 faces) on 16 vCPUs, summing to 31 min.", "r²SCAN relaxation in a fixed cell (72 atoms, 6 k-points, cell with vacuum, 8 steps): 70 s on 16 vCPUs (AMD EPYC).", "r²SCAN single point, 2 runs (72 atoms): 51 s (16 k-points) and 2.7 min (8 k-points, cell with vacuum) on 4 vCPUs (Intel Xeon).", "r²SCAN single point (36 atoms, 351 k-points): 80 s on 16 vCPUs (AMD EPYC).", "r²SCAN relaxation in a fixed cell, 7 runs (cell with vacuum): from 95 s (108 atoms, 3 k-points, 9 steps) to 8.8 min (144 atoms, 12 k-points, 7 steps) on 16 vCPUs (Intel Xeon), summing to 28 min.", "r²SCAN single point, 12 runs: from 9 s (36 atoms, 40 k-points) to 14 min (108 atoms, 27 k-points, cell with vacuum) on 16 vCPUs, summing to 41 min.", "r²SCAN single point with band energies, 2 runs (cell with vacuum): 5.0 min (108 atoms, 27 k-points, bands at 11 k-points) and 5.8 min (144 atoms, 8 k-points, bands at 17 k-points) on 16 vCPUs (Intel Xeon).", "r²SCAN single point with band energies, 2 runs (36 atoms, bands at 1 k-point): 18 s (9 k-points) and 23 s (12 k-points) on 4 vCPUs (Intel Xeon).", "HSE06 single point with band energies (36 atoms, 9 k-points, bands at 1 k-point): 34 s on 16 vCPUs (Intel Xeon).", "HSE06 single point, 3 runs (cell with vacuum): from 3.0 min (72 atoms, 4 k-points) to 47 min (108 atoms, 8 k-points) on 16 vCPUs (Intel Xeon), summing to 78 min.", "Together these used 51 vCPU-hours.", "These runs were for 4 cuts of its faces together."]}}